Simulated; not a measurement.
{"formula": "K2CoBr5", "space_group": "I4mm", "property": "magnetic ground state among collinear orders", "method": {"name": "r²SCAN+U+rVV10 (U = 2.3 eV on Co)", "program": "dft", "known_error": "On oxides and halides with a U in our tests, it told rightly whether a magnet has a net moment or is an antiferromagnet in 158 of 184, missed measured ordered moments by 0.3 μB on average, and gave an order to 10 of 11 that really have none. Its competing phases and elements may have used any of our builds. Put on one zero, their energies agreed within 0.13 meV per atom in nine of ten, but about one magnetic run in fifty ended in another state."}, "notes": ["The moments are spins alone, and a site's is that within a sphere whose radius is about 0.4 of its atom's shortest bond.", "A label such as Br1 counts that element's sites, in the structure's order.", "In our tests on five chlorides and bromides, the gap in r²SCAN with a U was up to 1.5 eV too narrow."], "caution": "Some of these results are doubtful; see the notes after them.", "structure": {"cell": {"a": 7.595, "c": 8.783}, "sites": [["K", "4b", 0, 0.5, 0], ["Co", "2a", 0, 0, 0.2094], ["Br", "2a", 0, 0, 0.9308], ["Br", "8c", 0.2242, 0.2242, 0.2534]], "relaxed_in": "r²SCAN+U+rVV10 (U = 2.3 eV on Co)", "starting_structure": "a guess, made by putting other elements into a known structure and scaling its cell"}, "values": {"magnetic_order": "ferromagnetic", "kind_of_order_is_decided_in_this_method": true, "net_moment_μB_per_formula_unit": 2.0, "magnetisation_T": 0.092, "site_moments_μB": {"Co": 2.32, "Br1": -0.07, "Br2": -0.06}, "list_of_orders": [{"order": "parallel spins", "energy_meV_per_magnetic_atom": 0}, {"order": "spins opposed in 1/4 of the Co–Co pairs at 6.94 Å", "energy_meV_per_magnetic_atom": 7.3}, {"order": "spins opposed in half of the Co–Co pairs at 6.94 Å", "energy_meV_per_magnetic_atom": 14.5}, {"order": "spins opposed in all of the Co–Co pairs at 6.94 Å", "energy_meV_per_magnetic_atom": 20}]}, "ground_state": {"method": "r²SCAN+U+rVV10", "program": "dft", "energy_above_hull_meV_per_atom": 96}, "notes_on_the_results": {"notes": ["By their coarse meshes of k-points, the list's energies can be several meV off.", "This is the lowest state found from eight collinear starts. The list's distances and energies, per Co, are from rougher runs with fewer k-points, on the structure relaxed from parallel spins. With the two compared states relaxed and with the full k-points, the best other state of short period (spins opposed in half of the pairs at 6.94 Å) lies 13.3 meV per Co higher. An order that turns over less often, as with two layers up and two down, or unevenly, as with one spin in four, lies closer to parallel spins, at +7.1 meV per Co with the full k-points, but isn't counted as the best other state. The list leaves out the state without moments, which lies at +938.", "The electrons with a U may settle in several states, and this is the lowest that a search found in this cell. The orbitals with a U have less symmetry than the starting structure, and the atoms were free to follow. A run that starts from free atoms' orbitals, with high parallel spins, ends instead in another insulating state. That lies 47 meV per atom above the lowest state that a search of the orbitals finds, with both on a starting guess that a learned potential had relaxed and DFT hadn't."]}}